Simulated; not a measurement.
{"formula": "C14H8N2S2", "space_group": "P2_1/c", "property": "electric field gradients and quadrupole couplings", "method": {"name": "r²SCAN+rVV10", "program": "dft", "known_error": "In our tests on 74 crystals, 83 quadrupole couplings of various elements lay typically 10% from the measured ones, and within 25% four times in five, though small ones can be far off."}, "notes": ["The gradients are for atoms at rest. Vzz is the tensor's principal value of largest size. A coupling is the size of eQVzz/h, for the isotope's tabulated quadrupole moment Q (Stone, IAEA, INDC(NDS)-0833, 2021). A site's number counts its element's sites in the structure's order.", "Our tests had no ²H, and no ¹⁴N in a molecule. Where water or a CH₃, NH₃ or NH₄ group turns, a measured coupling is an average, and can be far smaller.", "The remaining notes are on the crystal's structure and ground state.", "In a crystal of molecules, the gap in r²SCAN+rVV10 was typically 35 to 45% narrower than by G₀W₀ in our tests."], "structure": {"cell": {"a": 8.757, "b": 5.952, "c": 11.359, "beta": 110.7}, "sites": [["C", "4e", 0.0506, 0.0952, 0.0274], ["C", "4e", 0.1992, 0.1049, 0.6647], ["C", "4e", 0.2124, 0.1158, 0.544], ["C", "4e", 0.2789, 0.5612, 0.2508], ["C", "4e", 0.3063, 0.5438, 0.0097], ["C", "4e", 0.3717, 0.7172, 0.2148], ["C", "4e", 0.3848, 0.7089, 0.0953], ["H", "4e", 0.2678, 0.5671, 0.3427], ["H", "4e", 0.315, 0.5346, 0.9171], ["H", "4e", 0.4359, 0.6519, 0.7798], ["H", "4e", 0.4588, 0.6664, 0.5707], ["N", "4e", 0.128, 0.212, 0.969], ["S", "4e", 0.0748, 0.1801, 0.1801]], "relaxed_in": "r²SCAN+rVV10", "starting_structure": "a measured one from the Crystallography Open Database"}, "values": {"sites": {"C1": {"Vzz_1e21_V_per_m2": -2.03, "asymmetry": 0.28}, "C2": {"Vzz_1e21_V_per_m2": -2.52, "asymmetry": 0.07}, "C3": {"Vzz_1e21_V_per_m2": -2.17, "asymmetry": 0.57}, "C4": {"Vzz_1e21_V_per_m2": 2.49, "asymmetry": 0.32}, "C5": {"Vzz_1e21_V_per_m2": 2.7, "asymmetry": 0.25}, "C6": {"Vzz_1e21_V_per_m2": 2.88, "asymmetry": 0.01}, "C7": {"Vzz_1e21_V_per_m2": 2.72, "asymmetry": 0.12}, "H1": {"Vzz_1e21_V_per_m2": 2.85, "asymmetry": 0.06, "isotope": "2H", "quadrupole_coupling_size_MHz": 0.197, "highest_NQR_line_MHz": 0.151}, "H2": {"Vzz_1e21_V_per_m2": 2.9, "asymmetry": 0.06, "isotope": "2H", "quadrupole_coupling_size_MHz": 0.2, "highest_NQR_line_MHz": 0.153}, "H3": {"Vzz_1e21_V_per_m2": 2.86, "asymmetry": 0.07, "isotope": "2H", "quadrupole_coupling_size_MHz": 0.198, "highest_NQR_line_MHz": 0.152}, "H4": {"Vzz_1e21_V_per_m2": 2.9, "asymmetry": 0.06, "isotope": "2H", "quadrupole_coupling_size_MHz": 0.201, "highest_NQR_line_MHz": 0.154}, "N": {"Vzz_1e21_V_per_m2": -7.71, "asymmetry": 0.04, "Vzz_axis": "at 55° to its shortest bond (to C)", "isotope": "14N", "quadrupole_coupling_size_MHz": 3.81, "highest_NQR_line_MHz": 2.9}, "S": {"Vzz_1e21_V_per_m2": 16.6, "asymmetry": 0.71, "isotope": "33S", "quadrupole_coupling_size_MHz": 27.8, "highest_NQR_line_MHz": 15.0}}}, "ground_state": {"method": "r²SCAN+rVV10", "program": "dft", "energy_above_hull_meV_per_atom": 213, "magnetic_order": "none"}, "notes_on_the_results": {"notes": ["Among the atoms of N, Vzz lies along 2 different directions.", "By Löwdin's projections, N's p orbital along the axis of Vzz holds 1.57 electrons, and the two across it 1.16 each on average. These counts move charge from anions to cations, so they compare only between sites with like neighbours, and to about 0.03 electron. In our tests such counts followed large changes of a gradient, but not always those of about 10%."]}, "run_times": {"this_property": ["r²SCAN+rVV10 single point with electric field gradients (52 atoms, 80 k-points): 19 s on 16 vCPUs (Intel Xeon).", "r²SCAN+rVV10 single point (52 atoms, 80 k-points): 24 s on 16 vCPUs (AMD EPYC).", "Together these used 11 vCPU-minutes."]}}